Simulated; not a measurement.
{"formula": "Sr3CaRhO6", "space_group": "R-3c", "property": "refractive index and optical absorption", "method": {"name": "r²SCAN by independent particles, moved to HSE06's gap, without excitons, local fields, phonons or spin–orbit coupling", "program": "dft", "known_error": "We have no test on magnets, and in our tests on 54 other crystals with direct gaps over 1.2 eV, it missed the refractive index measured below the gap by 3% on average."}, "notes": ["The onsets share the error of HSE06's gap. In our one test on a magnet of a 4d or 5d metal HSE06's gap was about 2 eV wider than the measured one, and in 44 magnetic insulators of 3d metals it missed by 0.7 eV on average.", "Coordinates of k are in the reciprocal axes of the conventional cell.", "The remaining notes are on the crystal's structure and ground state.", "r²SCAN can choose the wrong magnetic order, or give one to a crystal that really has none."], "caution": "Some of these results are doubtful; see the notes after them.", "structure": {"cell": {"a": 9.716, "c": 11.435}, "sites": [["Sr", "18e", 0.3653, 0, 0.25], ["Ca", "6a", 0, 0, 0.25], ["Rh", "6b", 0, 0, 0], ["O", "36f", 0.0238, 0.1794, 0.395]], "relaxed_in": "r²SCAN", "starting_structure": "a calculated one from the Materials Cloud three-dimensional crystals database, as copied in the data set Massive Atomic Diversity"}, "values": {"refractive_index_at_long_wavelengths": 2.34, "electronic_permittivity": 5.49, "refractive_index_at_589_nm": 0.86, "refractive_index_at_589_nm_by_polarisation": {"across c": 0.75, "along c": 1.12}, "birefringence_at_long_wavelengths": 0.294, "birefringence_at_589_nm": 1.154, "abbe_number": null, "onset_of_direct_absorption_at_1_per_μm_eV": 1.55, "onset_above_band_gap_eV": 0.04, "onset_of_direct_absorption_at_10_per_μm_eV": 1.64, "direct_absorption_at_589_nm_per_μm": 9.8, "efficiency_of_an_ideal_solar_cell_0.5_μm_thick_by_direct_absorption_percent": 21.6}, "ground_state": {"method": "r²SCAN", "program": "dft", "energy_above_hull_meV_per_atom": 0, "magnetic_order": "ferromagnetic"}, "notes_on_the_results": {"notes": ["Every transition is moved up by 1.36 eV, which makes the least direct gap 1.51 eV, as in HSE06. That is also its band gap.", "The transition across r²SCAN's least direct gap, at a point near k = (0.14, 0.14, 0), is forbidden or nearly so: its Kane energy 2|p|²/m is under 0.01 eV. No transition at that point up to 3.0 eV higher has a mean Kane energy of 1 eV.", "Some polarisation reaches 1 per μm at 1.53 eV, and at 1.62 eV all of them do, a spread of 0.09 eV. By axis, it is first reached at 1.54 eV across c and 1.56 eV along c.", "Up to 9 eV, the mean ε₂, smoothed, has 6 peaks, of which the lowest in energy and the most prominent are 9.1 at 1.8 eV, 1.5 at 3.2 eV, 5.5 at 6.0 eV and 6.7 at 7.5 eV.", "Light of 589 nm lies above the direct gap, so the index there is the real part of a complex one, which we haven't tested and which can change fast with the wavelength. The mean index rises by 0.1096 from 656 to 486 nm, for an Abbe number of -1.2, which doesn't count, since the crystal absorbs at or near those wavelengths.", "The mean indices, the absorption, its onsets and the efficiency are from n and k averaged over the three principal polarisations, whose permittivities are the eigenvalues of the complex tensor. The electronic permittivity is the mean of those eigenvalues in the static limit, and so needn't be the mean index squared. At 589 nm the three polarisations have indices of 0.21, 1.01 and 1.36, and coefficients 4πk/λ of 18, 4.8 and 6.3 per μm. The calculated state has less symmetry than the space group, so the principal polarisations aren't those that the space group singles out, and this spectrum is that of one domain. A figure across c is from ε averaged over that plane. The onsets that are given for single polarisations are for linear ones, which needn't be these. Where the polarisations differ much, a real film or powder can be far from their mean, depending on its grains' size and orientation. For the first polarisation, ε₁ is negative, and a flat face would reflect 61% of the light, so the coefficient says how fast light dies away inside the crystal, and not how much of a beam is absorbed. Strong transitions at lower photon energies push at least one polarisation's ε₁ near or below zero there. Local fields and those transitions' lifetimes would move and weaken that resonance, so the values at this wavelength are only rough.", "Sunlight (AM1.5G) offers 28.8 mA/cm² above the band gap of 1.51 eV, of which a film 500 nm thick on a mirror, with no reflection at its front, absorbs 19.6. With only the radiative loss of a perfect absorber with that gap, a film's efficiency would be 21.6%. That is as uncertain as the absorption near the edge.", "The shift exceeds the gap that it corrects, so the strength of the absorption near the edge is uncertain. Where that absorption is strong, the index is uncertain too, even at long wavelengths. In a magnet one shift for all transitions is crude, and those within an ion's own shell, which colour many such crystals, are missing. Its magnetic order, with its orbitals, has less symmetry than the given structure, and so adds to any difference between polarisations. Domains, or warmth, would average that part out.", "The order of its orbitals, or a slight distortion, splits polarisations that the given structure makes alike, so the spread of the onsets is unsure, and the birefringence may owe something to that order.", "HSE06 can hold up moments and open a false gap in a compound of a 4d or 5d metal that is really a metal, as many ruthenates and molybdates are.", "The remaining notes are on the crystal's structure and ground state.", "A distortion to a lower symmetry strains the crystal by up to 0.8% and shifts atoms by up to 0.04 Å, which is averaged out in the structure that is given.", "Without a U, the gap in r²SCAN of a compound with moments on an open d shell can be several times too narrow.", "The ground state leaves out spin–orbit coupling, which is strong on Rh, and can change or remove the moments, and with them the order and any gap."]}, "run_times": {"this_property": ["HSE06 single point with band energies (22 atoms, 3×3×3 k-mesh, bands at 5 k-points, spin-polarised): 4.6 min on 16 vCPUs (AMD EPYC).", "r²SCAN single point with independent-particle optics, 2 runs (22 atoms, 128 k-points, spin-polarised): 76 s (1 k-point for the optics, 76 empty bands) and 13 min (117 empty bands) on 16 vCPUs.", "Together these used 5.0 vCPU-hours."]}}